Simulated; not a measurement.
{"formula": "SrLa2Mn3O9", "space_group": "P-3c1", "property": "magnetic ground state among collinear orders", "method": {"name": "r²SCAN+U (U = 1.7 eV on Mn)", "program": "dft", "known_error": "On oxides and halides with a U in our tests, it told rightly whether a magnet has a net moment or is an antiferromagnet in 158 of 184, missed measured ordered moments by 0.3 μB on average, and gave an order to 10 of 11 that really have none. Its competing phases and elements may have used any of our builds. Put on one zero, their energies agreed within 0.13 meV per atom in nine of ten, but about one magnetic run in fifty ended in another state."}, "notes": ["The moments are spins alone, and a site's is that within a sphere whose radius is about 0.4 of its atom's shortest bond.", "A label such as Mn1 counts that element's sites, in the structure's order.", "The polarisation is averaged over about 0.1 eV."], "caution": "Some of these results are doubtful; see the notes after them.", "values": {"magnetic_order": "ferromagnetic", "kind_of_order_is_decided_in_this_method": true, "net_moment_μB_per_formula_unit": 11.0, "magnetisation_T": 0.73, "site_moments_μB": {"Mn1": 3.18, "Mn2": 3.28}, "spin_polarisation_at_fermi_level_percent": 100, "whole_band_gap_of_the_insulating_spin_eV": 3.65, "list_of_orders": [{"order": "parallel spins", "energy_meV_per_magnetic_atom": 0}, {"order": "spins opposed in 1/6 of the Mn2–Mn2 pairs at 3.87 Å and 1/6 of the Mn1–Mn2 pairs at 3.89 Å", "energy_meV_per_magnetic_atom": 58}, {"order": "spins opposed in none of the Mn2–Mn2 pairs at 3.87 Å and half of the Mn1–Mn2 pairs at 3.89 Å", "energy_meV_per_magnetic_atom": 87}, {"order": "spins opposed in 1/3 of the Mn2–Mn2 pairs at 3.87 Å and 1/3 of the Mn1–Mn2 pairs at 3.89 Å", "energy_meV_per_magnetic_atom": 92}, {"order": "spins opposed in all of the Mn2–Mn2 pairs at 3.87 Å and all of the Mn1–Mn2 pairs at 3.89 Å", "energy_meV_per_magnetic_atom": 429}]}, "structure": {"cell": {"a": 5.512, "c": 13.348}, "sites": [["Sr", "2a", 0, 0, 0.25], ["La", "4d", "1/3", "2/3", 0.0852], ["Mn", "2b", 0, 0, 0], ["Mn", "4d", "1/3", "2/3", 0.3327], ["O", "6f", 0.4627, 0, 0.25], ["O", "12g", 0.1182, 0.3365, 0.9198]], "relaxed_in": "r²SCAN+U (U = 1.7 eV on Mn)", "starting_structure": "a calculated one from the Alexandria database"}, "ground_state": {"method": "r²SCAN+U", "program": "dft", "energy_above_hull_meV_per_atom": 0}, "notes_on_the_results": {"notes": ["By their coarse meshes of k-points, the list's energies can be several meV off.", "The pairs that O bridges at over 140° are Mn–O–Mn at 3.87 Å (168°) and 3.89 Å (164°).", "This is the lowest state found from 11 collinear starts. The list's distances and energies, per Mn, are from rougher runs with fewer k-points, on the structure relaxed from parallel spins. An order that turns over less often, as with two layers up and two down, or unevenly, as with one spin in four, lies closer to parallel spins, at +58 meV per Mn in the rougher runs, but isn't counted as the best other state. At least one more order whose period is longer than the shortest in its direction lies closer too, and isn't counted either. The list leaves out further states, from +125 up.", "The Mn ions lie on a symmetry axis and, by a rough count from the net moment, may have their d level partly filled, and no run started from a Jahn–Teller distortion that alternates from ion to ion. So r²SCAN+U could have missed a gap that needs such a distortion, or an order of the orbitals or charges.", "The electrons with a U may settle in several states, and this is the lowest that a search found in this cell.", "It is a half-metal, with its gap in the minority spin.", "The crystal comes out as a metal with its U, which suits insulators: a U favours moments, and an order of charges or orbitals that would open a gap can be missed."]}}